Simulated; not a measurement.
{"formula": "Fe3Pd2Pt2", "space_group": "C2/m", "property": "plasma frequency and Fermi velocity", "method": {"name": "r²SCAN", "program": "The DFT code and BoltzTraP2 26.3.1", "known_error": "In our tests on 28 metals, its plasma frequencies missed the measured ones by 13% in the median and were mostly too high, most of all in the magnets Fe and FeSn, at 1.7 and 2.6 times the measured."}, "notes": ["BoltzTraP2 interpolated the bands from 4888 irreducible k-points. The sums over the Fermi surface are at 300 K, without spin–orbit coupling. The plasma frequency is Drude's, unscreened. All electrons are taken to have one mean free path λ, which isn't calculated. Correlations that make electrons heavier are left out.", "These are the figures of the magnetic order that is given, and can change much with that order.", "The remaining notes are on the crystal's structure and ground state.", "r²SCAN puts the magnetic metals Cr, Fe and Co too low in energy beside many of their compounds, so one that has been made can seem unstable, most of all where that element is among its competing phases.", "r²SCAN can give a metal moments that are too large, or that the real one lacks, and can choose the wrong order."], "structure": {"cell": {"a": 8.621, "b": 3.729, "c": 6.201, "beta": 98.83}, "sites": [["Fe", "2a", 0, 0, 0], ["Fe", "4i", 0.291, 0, 0.8499], ["Pd", "4i", 0.1407, 0, 0.4232], ["Pt", "4i", 0.4205, 0, 0.2582]], "relaxed_in": "r²SCAN", "starting_structure": "a calculated one from the Alexandria database"}, "values": {"plasma_frequency_eV": 4.77, "rms_fermi_velocity_1e5_m_per_s": 4.39, "resistivity_times_mean_free_path_1e-16_ohm_m2": 12.7, "lowest_plasma_frequency_eV": 4.65, "highest_plasma_frequency_eV": 4.89, "resistivity_times_mean_free_path_along_best_axis_1e-16_ohm_m2": 10.8, "resistivity_times_mean_free_path_along_worst_axis_1e-16_ohm_m2": 16.1, "spin_polarisation_of_current_percent": 53}, "ground_state": {"method": "r²SCAN", "program": "dft", "energy_above_hull_meV_per_atom": 51, "magnetic_order": "ferromagnetic"}, "notes_on_the_results": {"notes": ["The plasma frequency is 4.89 eV at 19° from a, 4.77 along b and 4.65 at 19° from the normal to the ab plane, with a root mean square of 4.77.", "The resistivity times λ is 10.8 × 10⁻¹⁶ Ω m² along b, 12.4 at 7° from a and 16.1 at 7° from the normal to the ab plane, with a harmonic mean of 12.7.", "The mean plasma frequency is 4.17 eV for the majority spin and 2.31 eV for the minority spin, which add in squares. In these sums the two spins have 0.13 and 0.51 states per eV and atom, with root-mean-square velocities of 8.53 and 2.39 × 10⁵ m/s. With one relaxation time, the current's spin polarisation is 53%, in favour of the majority spin."]}, "run_times": {"this_property": ["r²SCAN single point with band energies, 20 runs (7 atoms, 960 k-points, spin-polarised): from 20 s (bands at 410 k-points) to 34 s (bands at 320 k-points) on 16 vCPUs (AMD EPYC), summing to 9.1 min.", "BoltzTraP2, band interpolation and Boltzmann transport, 3 runs (7 atoms, 12 bands): from 23 s (578 irreducible k-points) to 31 s (1,640 irreducible k-points) on 4 vCPUs (AMD EPYC), summing to 78 s.", "BoltzTraP2, band interpolation and Boltzmann transport (7 atoms, 12 bands, 4,888 irreducible k-points): 83 s on 32 vCPUs (Intel Xeon).", "Together these used 3.2 vCPU-hours."]}}